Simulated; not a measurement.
{"compound": "Fe(C15H27P)(CO)3", "formula": "C18H27FeO3P", "g_per_mol": 378.2, "ligands_with_charges_guessed_from_their_bond_lengths": {"C15H27P": "CC(C)(C)C1=PC(C(C)(C)C)=C1C(C)(C)C, bound by 3 C and 1 P", "CO": "[C-]#[O+], bound by 1 C"}, "crystal": "The start is a measured structure (at 150 K, Volodymyr Lyaskovskyy et al., 2011, doi:10.1021/ja203083c; COD 4106324). As it's used here, it's in P-1 and is made of molecules, with 4 C18H27FeO3P in a primitive cell.", "method": "Plane-wave PAW DFT in VASP 6.6.1, at 520 eV, without spin–orbit coupling. rev-vdW-DF2 relaxed the crystal, with its cell and in its starting symmetry unless a mode at Γ proved clearly unstable, and the free molecule. r²SCAN-D4, r²SCAN+rVV10 and, in all but the dearest crystals, PBE0-D4 are single points on those structures. The compound is taken to stay this crystal and to evaporate whole: melting, other crystal forms, the loss of a ligand and decomposition weren't calculated, so a value doesn't show that it can be sublimed. Each molecule is in a cube that keeps it over 9 Å from its images, with a dipole correction. The crystal's k-mesh is 2×2×1 for its energies, in a primitive cell of 9.2×12.9×15.9 Å, and repeats over at least 10.5 Å for its relaxation. PBE0's exact exchange is cut off at 7 Å in both phases. No larger or smaller molecule was tried in the vapour. Its vibrations weren't calculated, so it has no vapour pressure, and the crystal's stability is untested.", "known_errors": ["In a check against measurements, rev-vdW-DF2 met our marks for enthalpies and temperatures, but missed our mark for changes between like compounds. They're mostly halides, carbonyls, cyclopentadienyls and β-diketonates, with no amide or alkoxide. Some vibrations, single points and gases' shapes were redone after its first scores.", "On 69 measured crystals the enthalpy's mean error was 13% in rev-vdW-DF2, 13% in r²SCAN-D4, 19% in r²SCAN+rVV10 and 11% in PBE0-D4, with biases of +8%, +3%, +17% and +3%. Part of that is the measurements', as two of one compound differ by 13% on average, in the 39 that have several. In rev-vdW-DF2 the change between 92 like pairs was off by 14 kJ/mol (81% of its mean size), with the right sign in 40 of the 53 changes of 10 kJ/mol or more.", "On 29, the kelvins at which a measured pressure is reached were off by 8%, 12%, 8% and 12%, in that order of methods, and the pressures by a mean 1.0, 1.6, 1.0 and 1.7 powers of ten. For the 16 metal-organics, hypothetical packings included, log10 of the calculated pressure over the measured one averaged +1.2, +1.9, +0.1 and +2.4, and 9 M(acac)3's entropies of sublimation were 12 to 20% too high, which r²SCAN+rVV10's high enthalpies offset.", "Hypothetical packings were off by 24% in 25 enthalpies and 15% in 6 temperatures, in rev-vdW-DF2. The worst temperature, ZrBr4's, was off by -44%.", "A second DFT program, our DFT code, repeated 44 early crystals' static energies on the same structures. It differed by a mean 1.5% in r²SCAN+rVV10, but was always lower in rev-vdW-DF2: by 4 to 7% for compounds with carbon, and by up to 18% for halides.", "In small crystals, 680 eV (six tested) or finer grids (five) moved the static energies by 0.6% at most. Another 3 Å on the least vacuum and the mesh's least repeat (eleven) moved them by up to 0.3%, or 2% in SbI3. A larger cell for the vibrations moved six crystals' entropies by up to 1.6%, and their lowest optical modes by up to 7%, but in 39 whose first cell had forces of over 0.04 eV/Å it moved the entropy by up to 6%, and in 17 of those a low mode by 10 to 58%. ", "For a random 30 early molecules of over 35 atoms, a longer search of the gas's shapes, from another seed, gained at most 0.6 kJ/mol (0.3% of the static energy). "], "spin": {"net_unpaired_electrons": "0", "about": "No other spin of the crystal's own molecule was calculated."}, "sublimation": [{"change": "Fe(C15H27P)(CO)3, crystal → Fe(C15H27P)(CO)3, gas", "static_energy_kJ_per_mol": {"rev-vdW-DF2": 111.7, "r²SCAN-D4": 96.4, "r²SCAN+rVV10": 115.5, "PBE0-D4": 90.1, "range": "25.4 kJ/mol, 25% of their mean size"}, "enthalpy_at_298_K_kJ_per_mol_guessed_as_2RT_less": {"rev-vdW-DF2": 106.8, "r²SCAN-D4": 91.4, "r²SCAN+rVV10": 110.6, "PBE0-D4": 85.2, "range": "25.4 kJ/mol, 26% of their mean size"}}], "parts_of_the_first_static_energy_kJ_per_mol": {"parting_the_rigid_molecules_in_rev-vdW-DF2": 113.8, "their_relaxing_in_the_gas_in_rev-vdW-DF2": -2.0, "the_D4_term_of_r²SCAN-D4": 69.5, "the_D4_term_of_PBE0-D4": 107.9}, "in_rev-vdW-DF2": {"mean_bonds_Å": {"measured": {"Fe–C": 1.95, "Fe–P": 2.286}, "relaxed_crystal": {"Fe–C": 1.939, "Fe–P": 2.295}, "gas": {"Fe–C": 1.939, "Fe–P": 2.292}}, "crystal": {"density_g_per_cm3": 1.348, "short_contacts_between_molecules_Å": {"H···H": 2.16, "O···H": 2.5, "C···H": 2.81}, "space_group": "P-1", "hall_symbol": "-P 1", "cell_Å_and_degrees": [9.204, 12.923, 15.896, 98.633, 90.197, 94.029], "fractional_sites": "Fe 0.5539 0.7122 0.2265; Fe 0.9660 0.8292 0.6934; P 0.5617 0.5965 0.1022; P 0.9616 0.6496 0.6777; O 0.4992 0.5721 0.3531; O 0.4797 0.8999 0.3413; O 0.8674 0.7294 0.2627; O 0.6561 0.8670 0.6965; O 0.9846 0.8759 0.8790; O 0.0673 0.0416 0.6668; C 0.5168 0.6271 0.3016; C 0.5073 0.8268 0.2930; C 0.7430 0.7254 0.2476; C 0.3069 0.4592 0.1591; C 0.1770 0.6014 0.2429; C 0.1456 0.5617 0.0829; C 0.8233 0.7266 0.0415; C 0.7581 0.9010 0.1110; C 0.6407 0.8183 0.9707; C 0.1924 0.8405 0.1791; C 0.2581 0.8168 0.0255; C 0.4007 0.9469 0.1313; C 0.2549 0.5699 0.1581; C 0.6954 0.7976 0.0583; C 0.3211 0.8371 0.1175; C 0.3875 0.6417 0.1417; C 0.5734 0.7378 0.1000; C 0.4213 0.7489 0.1250; C 0.7791 0.8506 0.6922; C 0.9814 0.8561 0.8048; C 0.0295 0.9555 0.6745; C 0.7110 0.6229 0.5503; C 0.7700 0.7836 0.4844; C 0.8961 0.6174 0.4373; C 0.2131 0.6553 0.8059; C 0.3829 0.6617 0.6861; C 0.3295 0.8283 0.7820; C 0.1286 0.8638 0.4703; C 0.2763 0.7110 0.4792; C 0.3324 0.8813 0.5745; C 0.8361 0.6886 0.5144; C 0.2640 0.7213 0.7366; C 0.2079 0.8056 0.5322; C 0.9548 0.7145 0.5836; C 0.1345 0.7273 0.6776; C 0.1052 0.7599 0.5952; H 0.3866 0.4584 0.2108; H 0.3576 0.4295 0.0983; H 0.2138 0.4042 0.1693; H 0.1587 0.6850 0.2562; H 0.2396 0.5814 0.2965; H 0.0700 0.5570 0.2415; H 0.2004 0.5436 0.0213; H 0.0905 0.6344 0.0829; H 0.0608 0.4982 0.0878; H 0.7915 0.6540 0.9980; H 0.8658 0.7051 0.1007; H 0.9128 0.7688 0.0118; H 0.8131 0.8861 0.1692; H 0.6756 0.9566 0.1301; H 0.8398 0.9393 0.0729; H 0.5617 0.8787 0.9766; H 0.5888 0.7460 0.9337; H 0.7336 0.8454 0.9343; H 0.2286 0.8529 0.2462; H 0.1184 0.7695 0.1675; H 0.1282 0.9068 0.1695; H 0.1944 0.7409 0.0118; H 0.1855 0.8790 0.0170; H 0.3445 0.8177 0.9780; H 0.4804 0.9571 0.0815; H 0.4558 0.9656 0.1938; H 0.3198 0.0052 0.1285; H 0.7463 0.5466 0.5624; H 0.6196 0.6071 0.5042; H 0.6697 0.6639 0.6103; H 0.6881 0.7547 0.4340; H 0.8505 0.8363 0.4584; H 0.7138 0.8299 0.5365; H 0.9481 0.5509 0.4579; H 0.9755 0.6597 0.4010; H 0.8054 0.5850 0.3935; H 0.1798 0.5736 0.7779; H 0.1213 0.6886 0.8425; H 0.3035 0.6528 0.8512; H 0.4375 0.7076 0.6412; H 0.3373 0.5867 0.6505; H 0.4669 0.6443 0.7307; H 0.2554 0.8625 0.8309; H 0.3526 0.8851 0.7382; H 0.4330 0.8176 0.8137; H 0.0542 0.8113 0.4266; H 0.2103 0.9002 0.4311; H 0.0668 0.9268 0.5041; H 0.3471 0.7405 0.4310; H 0.1927 0.6544 0.4459; H 0.3429 0.6692 0.5186; H 0.4010 0.9082 0.5240; H 0.4035 0.8446 0.6149; H 0.2923 0.9515 0.6125"}, "gas": {"Fe(C15H27P)(CO)3": {"search": "The learned potential OrbMol-v2 relaxed 48 shaken starts, with any groups turned, and no other isomer tried. DFT relaxed the shape that it has in the crystal's start, and the potential's lowest. They ended within 0.3 kJ/mol. One ring was then turned halfway to its next atom and it was relaxed again, which gained under 0.3 kJ/mol, if anything.", "ligand_atoms_at_bonding_distance": "Fe has 6 C and 1 P", "dipole_D": 4.47, "structure_Å": "Fe 0.733 0.792 0.141; P -1.031 0.422 1.557; O 0.552 3.696 -0.171; O 2.504 0.396 -2.159; O 2.900 1.122 2.080; C 0.591 2.537 -0.072; C 1.772 0.516 -1.258; C 2.039 0.950 1.316; C -2.835 2.321 -0.038; C -1.799 1.946 -2.263; C -3.541 0.353 -1.363; C -0.187 -3.325 1.853; C 0.636 -1.484 3.289; C 2.111 -2.342 1.486; C -0.632 -1.184 -2.971; C -1.719 -2.787 -1.394; C 0.766 -2.717 -1.630; C -2.320 1.229 -1.001; C 0.645 -2.022 1.842; C -0.501 -1.848 -1.591; C -1.288 0.386 -0.249; C -0.039 -0.984 0.949; C -0.525 -0.851 -0.426; H -2.019 2.956 0.338; H -3.358 1.880 0.824; H -3.547 2.973 -0.568; H -1.308 1.272 -2.972; H -1.083 2.736 -1.999; H -2.646 2.424 -2.782; H -4.365 0.998 -1.706; H -3.893 -0.211 -0.485; H -3.323 -0.361 -2.168; H -0.116 -3.878 0.907; H -1.249 -3.110 2.050; H 0.181 -3.987 2.653; H -0.392 -1.372 3.668; H 1.144 -0.512 3.371; H 1.163 -2.191 3.948; H 2.761 -1.479 1.687; H 2.249 -2.629 0.439; H 2.462 -3.176 2.115; H 0.174 -0.461 -3.160; H -1.596 -0.679 -3.098; H -0.570 -1.964 -3.745; H -1.743 -3.524 -2.213; H -1.660 -3.333 -0.444; H -2.666 -2.231 -1.408; H 0.853 -3.364 -0.751; H 1.679 -2.112 -1.717; H 0.716 -3.374 -2.512"}}}, "run_times": ["r²SCAN single point on a molecule, to choose its spin, in VASP (50 atoms): 82 s on 16 vCPUs (Intel Xeon).", "rev-vdW-DF2 relaxation of a crystal and its cell in VASP (200 atoms): 5,631 s on 16 vCPUs (Intel Xeon).", "single points on a crystal, up to r²SCAN+rVV10, in VASP (200 atoms): 1,537 s on 16 vCPUs (Intel Xeon).", "single points on a crystal, up to PBE0, in VASP (200 atoms): 11,734 s on 32 vCPUs (AMD EPYC).", "rev-vdW-DF2 single point on a molecule in its crystal's shape, in VASP, 2 runs (50 atoms): 180 to 184 s each on 16 vCPUs (AMD EPYC, Intel Xeon).", "a search of a molecule's shapes, with the learned potential OrbMol-v2 (50 atoms): 291 s on 8 vCPUs (AMD EPYC).", "rev-vdW-DF2 relaxation of a molecule in VASP, 3 runs (50 atoms): 1,697 to 2,726 s each on 16 vCPUs (AMD EPYC, Intel Xeon).", "single points on a molecule, up to r²SCAN+rVV10, in VASP (50 atoms): 584 s on 16 vCPUs (Intel Xeon).", "single points on a molecule, up to PBE0, in VASP (50 atoms): 863 s on 16 vCPUs (AMD EPYC)."]}